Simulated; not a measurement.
{"formula": "La2Ni2Pt5In", "space_group": "P4/mbm", "property": "relaxed structure and formation energy", "method": {"name": "r²SCAN", "program": "our DFT code", "known_error": "On alloys and other crystals with few anions or none in our tests, it missed measured formation enthalpies by 0.05 eV per atom and volumes by 1.5% on average. Its competing phases and elements may have used any of our builds. Put on one zero, their energies agreed within 0.13 meV per atom in nine of ten, but about one magnetic run in fifty ended in another state."}, "notes": ["A learned potential took the relaxation's first steps, and DFT finished it. No distortion of lower symmetry was looked for, except any that an order of spins or orbitals brings, so the crystal may be unstable against one.", "The values with spin–orbit coupling rest on a further run, with no atom moved. All the others leave it out. In our tests on six compounds, our DFT code and VASP differed by 0.01 eV per atom on average in the coupling's effect on the formation energy.", "The hull is built from a list of measured and predicted phases of these elements, in the same method. Most of those were relaxed by a learned potential and then loosely by DFT, which in a few left the potential's cell as it was.", "In our tests the cohesive energies of 22 transition metals missed by 0.4 eV per atom on average, and a compound carries its elements' errors in proportion.", "The states at the Fermi level are averaged over about 0.1 eV.", "A label such as Pt1 counts that element's sites, in the structure's order.", "Our list of phases has no other structure of this formula, so none was compared."], "values": {"formation_energy_eV_per_atom": -0.834, "energy_above_hull_meV_per_atom": 10, "cohesive_energy_eV_per_atom": 5.63, "band_gap_eV": 0.0, "states_at_fermi_level_per_eV_per_atom": 0.7, "unenhanced_sommerfeld_coefficient_mJ_per_K2_per_mol_of_atoms": 1.64, "density_g_per_cm3": 13.82, "volume_Å3_per_atom": 17.85, "magnetic_order": "none", "formation_energy_with_spin_orbit_eV_per_atom": -0.806, "band_gap_with_spin_orbit_eV": 0.0, "states_at_fermi_level_with_spin_orbit_per_eV_per_atom": 0.73, "dimensions_of_bonding": 3, "is_polar": false, "nearest_neighbours_Å": {"Ni–Pt": 2.59, "La–Ni": 2.69, "Pt–In": 2.91}, "neighbours": {"La": "3 Ni (1 at 2.69 and 2 at 2.85 Å), 10 Pt (2 at 3.09, 4 at 3.16 and 4 at 3.23 Å), 2 In at 3.47 Å and 2 La at 4.02 Å", "Ni": "6 Pt (2 at 2.59 and 4 at 2.60 Å) and 3 La (1 at 2.69 and 2 at 2.85 Å)", "Pt1": "4 Ni at 2.59 Å, 4 Pt at 2.78 Å and 4 La at 3.09 Å", "Pt2": "2 Ni at 2.60 Å, 4 Pt (1 at 2.78, 1 at 2.92 and 2 at 2.97 Å), 2 In at 2.91 Å and 4 La (2 at 3.16 and 2 at 3.23 Å)", "In": "8 Pt at 2.91 Å and 4 La at 3.47 Å"}, "shortest_distances_of_other_pairs_Å": {"Ni–Ni": 3.26, "Ni–In": 3.74}, "lowest_mixture_of_other_formulas": [{"formula": "LaNi3Pt2", "space_group": "Cmmm", "share_of_atoms": 0.4, "formation_energy_eV_per_atom": -0.605, "structure_is_by_analogy": true}, {"formula": "La7Pt16", "space_group": "I-42m", "share_of_atoms": 0.341, "formation_energy_eV_per_atom": -1.148, "structure_is_by_analogy": true}, {"formula": "LaPt3In2", "space_group": "Pnma", "share_of_atoms": 0.178, "formation_energy_eV_per_atom": -0.899, "structure_is_by_analogy": true}, {"formula": "PtIn", "space_group": "P6_3/mmc", "share_of_atoms": 0.082, "formation_energy_eV_per_atom": -0.626, "structure_is_from": "OQMD"}], "energy_above_that_mixture_meV_per_atom": 10}, "structure": {"cell": {"a": 9.419, "c": 4.024}, "sites": [["La", "4g", 0.1758, 0.6758, 0], ["Ni", "4g", 0.3776, 0.8776, 0], ["Pt", "2c", 0, 0.5, 0.5], ["Pt", "8j", 0.0681, 0.2123, 0.5], ["In", "2a", 0, 0, 0]], "relaxed_in": "r²SCAN", "before_relaxation": {"source": "a calculated one from the Alexandria database", "space_group": "P4/mbm", "cell": {"a": 9.493, "c": 4.053}, "sites": [["La", "4g", 0.1754, 0.6754, 0], ["Ni", "4g", 0.3779, 0.8779, 0], ["Pt", "2c", 0, 0.5, 0.5], ["Pt", "8j", 0.0685, 0.2118, 0.5], ["In", "2a", 0, 0, 0]]}}, "notes_on_the_results": {"notes": ["The formation energy is relative to double hcp La, ferromagnetic fcc Ni, fcc Pt and tetragonal In.", "The relaxed crystal is itself among the listed phases, one from Alexandria.", "No lower state came from starting with parallel or opposed spins. The first, coarse run had moments, which died in the relaxation."]}, "run_times": {"relaxation_and_ground_state": ["The learned potential PET-OMat, first guess at the structure, which DFT may not use (20 atoms): 12 s on 4 vCPUs (AMD EPYC).", "Our DFT code, r²SCAN single point, 6 runs (20 atoms): from 11 s (90 k-points, light settings) to 60 s (90 k-points, spin-polarised, light settings) on 4 vCPUs, summing to 3.0 min.", "Our DFT code, r²SCAN single point, 6 runs: from 16 s (20 atoms, 90 k-points, spin-polarised, light settings) to 31 s (40 atoms, 54 k-points, spin-polarised, light settings) on 16 vCPUs, summing to 2.3 min.", "Our DFT code, r²SCAN relaxation, 2 runs (20 atoms, 108 k-points, spin-polarised, 5 steps): 30 to 54 s each on 16 vCPUs.", "Our DFT code, r²SCAN single point with band energies (20 atoms, 126 k-points, bands at 90 k-points): 20 s on 16 vCPUs (AMD EPYC).", "Our DFT code, r²SCAN single point with density of states (20 atoms, 63 k-points, 504-point k-mesh for the density of states): 15 s on 16 vCPUs (AMD EPYC).", "Our DFT code, r²SCAN+SOC single point with density of states (20 atoms, 63 k-points, 504-point k-mesh for the density of states): 49 s on 16 vCPUs (AMD EPYC).", "Together these used 95 vCPU-minutes."]}}